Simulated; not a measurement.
{"formula": "Nb2PtSi2", "space_group": "C2/m", "property": "plasma frequency and Fermi velocity", "method": {"name": "r²SCAN", "program": "The DFT code and BoltzTraP2 26.3.1", "known_error": "In our tests on 28 metals, its plasma frequencies missed the measured ones by 13% in the median and were mostly too high, most of all in the magnets Fe and FeSn, at 1.7 and 2.6 times the measured."}, "notes": ["BoltzTraP2 interpolated the bands from 7948 irreducible k-points. The sums over the Fermi surface are at 300 K, without spin–orbit coupling. The plasma frequency is Drude's, unscreened. All electrons are taken to have one mean free path λ, which isn't calculated. Correlations that make electrons heavier are left out."], "structure": {"cell": {"a": 10.166, "b": 3.746, "c": 9.326, "beta": 119.17}, "sites": [["Nb", "4i", 0.0288, 0, 0.1851], ["Nb", "4i", 0.1967, 0, 0.599], ["Pt", "4i", 0.2956, 0, 0.1536], ["Si", "4i", 0.3679, 0, 0.9392], ["Si", "4i", 0.4663, 0, 0.607]], "relaxed_in": "r²SCAN", "starting_structure": "a calculated one from the Alexandria database"}, "values": {"plasma_frequency_eV": 1.99, "rms_fermi_velocity_1e5_m_per_s": 3.63, "resistivity_times_mean_free_path_1e-16_ohm_m2": 47.3, "lowest_plasma_frequency_eV": 1.71, "highest_plasma_frequency_eV": 2.22, "resistivity_times_mean_free_path_along_best_axis_1e-16_ohm_m2": 39.5, "resistivity_times_mean_free_path_along_worst_axis_1e-16_ohm_m2": 64.7}, "ground_state": {"method": "r²SCAN", "program": "dft", "energy_above_hull_meV_per_atom": 42, "magnetic_order": "none"}, "notes_on_the_results": {"notes": ["The plasma frequency is 2.22 eV at 7° from the normal to the ab plane, 2.01 along b and 1.71 at 7° from a, with a root mean square of 1.99. On their own k-mesh, these sums have 0.18 states per eV and atom at the Fermi level.", "The resistivity times λ is 39.5 × 10⁻¹⁶ Ω m² at 4° from the normal to the ab plane, 44.2 along b and 64.7 at 4° from a, with a harmonic mean of 47.3."]}, "run_times": {"this_property": ["r²SCAN single point with band energies, 14 runs (10 atoms, 300 k-points): from 5 s (bands at 148 k-points) to 47 s (bands at 1,590 k-points) on 16 vCPUs, summing to 6.2 min.", "BoltzTraP2, band interpolation and Boltzmann transport, 4 runs (10 atoms, 6 bands): from 2 s (148 irreducible k-points) to 25 s (2,886 irreducible k-points) on 4 vCPUs (AMD EPYC), summing to 32 s.", "BoltzTraP2, band interpolation and Boltzmann transport (10 atoms, 6 bands, 7,948 irreducible k-points): 2.8 min on 32 vCPUs (AMD EPYC).", "Together these used 3.2 vCPU-hours."]}}